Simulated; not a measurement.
{"formula": "YScZn2", "space_group": "P4/mmm", "property": "relaxed structure and formation energy", "method": {"name": "r²SCAN", "program": "dft", "known_error": "On alloys and other crystals with few anions or none in our tests, it missed measured formation enthalpies by 0.05 eV per atom and volumes by 1.5% on average. Its competing phases and elements may have used any of our builds. Put on one zero, their energies agreed within 0.13 meV per atom in nine of ten, but about one magnetic run in fifty ended in another state."}, "notes": ["A learned potential took the relaxation's first steps, and DFT finished it. No distortion of lower symmetry was looked for, except any that an order of spins or orbitals brings, so the crystal may be unstable against one.", "The hull is built from a list of measured and predicted phases of these elements, in the same method. Most of those were relaxed by a learned potential and then loosely by DFT, which in a few left the potential's cell as it was.", "In our tests the cohesive energies of 22 transition metals missed by 0.4 eV per atom on average, and a compound carries its elements' errors in proportion.", "The states at the Fermi level are averaged over about 0.1 eV.", "The formation energy is relative to hcp Y (ferromagnetic in r²SCAN, unlike the real metal; the moments lower that metal by about 40 meV per Y atom), hcp Sc (ferromagnetic in r²SCAN, unlike the real metal; the moments lower that metal by about 40 meV per Sc atom) and hcp Zn."], "structure": {"cell": {"a": 3.444, "c": 6.903}, "sites": [["Y", "1a", 0, 0, 0], ["Sc", "1b", 0, 0, 0.5], ["Zn", "2h", 0.5, 0.5, 0.2791]], "relaxed_in": "r²SCAN", "before_relaxation": {"source": "a calculated one from the Alexandria database", "space_group": "P4/mmm", "cell": {"a": 3.45, "c": 6.988}, "sites": [["Y", "1a", 0, 0, 0], ["Sc", "1b", 0, 0, 0.5], ["Zn", "2h", 0.5, 0.5, 0.277]]}}, "values": {"formation_energy_eV_per_atom": -0.392, "energy_above_hull_meV_per_atom": 4, "cohesive_energy_eV_per_atom": 3.16, "band_gap_eV": 0.0, "states_at_fermi_level_per_eV_per_atom": 0.79, "unenhanced_sommerfeld_coefficient_mJ_per_K2_per_mol_of_atoms": 1.86, "density_g_per_cm3": 5.37, "volume_Å3_per_atom": 20.47, "magnetic_order": "none", "dimensions_of_bonding": 3, "is_polar": false, "nearest_neighbours_Å": {"Sc–Zn": 2.87, "Y–Zn": 3.11}, "neighbours": {"Y": "8 Zn at 3.11 Å, 4 Y at 3.44 Å and 2 Sc at 3.45 Å", "Sc": "8 Zn at 2.87 Å, 4 Sc at 3.44 Å and 2 Y at 3.45 Å", "Zn": "4 Sc at 2.87 Å, 1 Zn at 3.05 Å and 4 Y at 3.11 Å"}, "lowest_mixture_of_other_formulas": [{"formula": "ScZn", "space_group": "Pm-3m", "share_of_atoms": 0.5, "formation_energy_eV_per_atom": -0.407, "structure_is_from": "the Materials Project"}, {"formula": "YZn", "space_group": "Pm-3m", "share_of_atoms": 0.5, "formation_energy_eV_per_atom": -0.385, "structure_is_from": "the Materials Project"}], "energy_above_that_mixture_meV_per_atom": 4}, "notes_on_the_results": {"notes": ["Another structure of this formula, one from the Materials Project in space group Fm-3m, lies 10 meV per atom above the crystal.", "No lower state came from starting with parallel or opposed spins."]}, "run_times": {"relaxation_and_ground_state": ["The learned potential PET-MAD, first guess at the structure, which DFT may not use (4 atoms): 12 s on 4 vCPUs (AMD EPYC).", "r²SCAN single point, 16 runs: from 5 s (4 atoms, 400 k-points, light settings) to 16 s (8 atoms, 192 k-points, spin-polarised, light settings) on 4 vCPUs (AMD EPYC), summing to 2.8 min.", "r²SCAN relaxation (4 atoms, 486 k-points, 5 steps): 10 s on 4 vCPUs (AMD EPYC).", "r²SCAN relaxation (4 atoms, 2,560 k-points, 5 steps): 13 s on 16 vCPUs (AMD EPYC).", "r²SCAN single point with band energies (4 atoms, 512 k-points, bands at 256 k-points): 10 s on 4 vCPUs (AMD EPYC).", "Together these used 17 vCPU-minutes."]}}